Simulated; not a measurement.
{"formula": "Cs2CeCo2O6", "space_group": "R-3m", "property": "relaxed structure and formation energy", "method": {"name": "r²SCAN+U (U = 1 eV on Ce and 2.3 eV on Co)", "program": "dft", "known_error": "On oxides and halides of Ce and uranium in our tests, it missed measured formation enthalpies by 0.04 eV per atom on average."}, "notes": ["A learned potential took the relaxation's first steps, and DFT finished it. No distortion of lower symmetry was looked for, except any that an order of spins or orbitals brings, so the crystal may be unstable against one.", "The hull is built from a list of measured and predicted phases of these elements, in the same method. Most of those were relaxed by a learned potential and then loosely by DFT, which in a few left the potential's cell as it was.", "The energies of the metals with a U, and of O₂, F₂ and Cl₂, each have a shift that is fitted to measured formation enthalpies.", "The formation energy is relative to bcc Cs, Ce's fitted energy, Co's fitted energy and O₂'s fitted energy.", "Our list of phases has no other structure of this formula, so none was compared.", "Its gap is called direct or indirect in the zone of the magnetic cell, which is twice as large as the crystal's primitive cell and folds its bands.", "In our tests on oxides, the gap in r²SCAN with a U missed measured ones by 0.5 eV on average, and was about as often too wide as too narrow.", "r²SCAN+U can choose the wrong magnetic order, or give one to a crystal that really has none."], "caution": "Some of these results are doubtful; see the notes after them.", "values": {"formation_energy_eV_per_atom": -1.955, "energy_above_hull_meV_per_atom": 94, "band_gap_eV": 2.03, "gap_is_direct": false, "least_direct_gap_eV": 2.06, "density_g_per_cm3": 4.89, "volume_Å3_per_atom": 19.13, "magnetic_order": "antiferromagnetic", "kind_of_order_is_decided_in_this_method": true, "net_moment_μB_per_formula_unit": 0.0, "dimensions_of_bonding": 3, "is_polar": false, "nearest_neighbours_Å": {"Co–O": 1.76, "Ce–O": 2.26, "Cs–O": 3.24}, "neighbours": {"Cs": "9 O at 3.24 Å", "Ce": "6 O at 2.26 Å [CeO₆ octahedron]", "Co": "3 O at 1.76 Å [CoO₃ trigonal plane]", "O": "1 Co at 1.76 Å, 1 Ce at 2.26 Å and 3 Cs at 3.24 Å"}, "shortest_distances_of_other_pairs_Å": {"Co–Co": 3.63, "Cs–Co": 3.69, "Ce–Co": 3.82, "Cs–Cs": 3.96}, "lowest_mixture_of_other_formulas": [{"formula": "CsCoO2", "space_group": "P2_1/c", "share_of_atoms": 0.727, "formation_energy_eV_per_atom": -1.405, "structure_is_from": "the Materials Project"}, {"formula": "CeO2", "space_group": "Fm-3m", "share_of_atoms": 0.273, "formation_energy_eV_per_atom": -3.768, "structure_is_from": "the Materials Project"}], "energy_above_that_mixture_meV_per_atom": 94}, "structure": {"cell": {"a": 6.178, "c": 19.101}, "sites": [["Cs", "6c", 0, 0, 0.2118], ["Ce", "3a", 0, 0, 0], ["Co", "6c", 0, 0, 0.4049], ["O", "18h", 0.1649, 0.8351, 0.5956]], "relaxed_in": "r²SCAN+U (U = 1 eV on Ce and 2.3 eV on Co)", "before_relaxation": {"source": "a calculated one from the Alexandria database", "space_group": "R-3m", "cell": {"a": 6.213, "c": 19.553}, "sites": [["Cs", "6c", 0, 0, 0.2123], ["Ce", "3a", 0, 0, 0], ["Co", "6c", 0, 0, 0.4033], ["O", "18h", 0.1645, 0.8355, 0.597]]}}, "notes_on_the_results": {"notes": ["Through its 6 O, Ce shares corners with 6 Co. Through its 3 O, Co shares corners with 3 Ce. That count leaves out Cs.", "Occupations of the f and d shells' natural orbitals, out of 1 for each spin, with U = 1 eV on Ce and 2.3 eV on Co: Ce, majority 0.13, 0.12, 0.09, 0.05, 0.04 × 2, 0.00 and minority 0.12, 0.09 × 2, 0.04 × 2, 0.03, 0.00; Co, majority 1.00 × 2, 0.99 × 2, 0.97 and minority 0.95, 0.37 × 2, 0.18 × 2.", "The electrons with a U may settle in several states, and this is the lowest that a search found in this cell."]}, "run_times": {"relaxation_and_ground_state": ["The learned potential PET-OMat, first guess at the structure, which DFT may not use (11 atoms): 9 s on 4 vCPUs (AMD EPYC).", "r²SCAN+U single point, 12 runs: from 23 s (11 atoms, 4×4×4 k-mesh, spin-polarised, light settings) to 69 s (11 atoms, 200 k-points, spin-polarised) on 4 vCPUs (Intel Xeon), summing to 8.1 min.", "r²SCAN+U single point, 5 runs (22 atoms, spin-polarised): from 14 s to 34 s (both of those: 32 k-points, light settings) on 16 vCPUs, summing to 1.9 min.", "r²SCAN+U search for the lowest filling of the orbitals, 2 runs (spin-polarised, light settings): 15 s (11 atoms, 16 k-points) and 39 s (22 atoms, 9 k-points) on 4 vCPUs (Intel Xeon).", "r²SCAN+U relaxation, 3 runs (11 atoms): from 45 s (108 k-points, 2 steps) to 2.4 min (50 k-points, spin-polarised, 7 steps) on 4 vCPUs (Intel Xeon), summing to 5.3 min.", "r²SCAN+U single point with band energies, 2 runs (22 atoms, 100 k-points, spin-polarised): 68 s (bands at 33 k-points) and 86 s (bands at 65 k-points) on 16 vCPUs (Intel Xeon).", "Together these used 2.2 vCPU-hours."]}}